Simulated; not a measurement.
{"formula": "Mg5Ti13O30", "space_group": "Cm", "property": "effective masses", "method": {"name": "r²SCAN+U without spin–orbit coupling or phonons, as the bare bands' conductivity masses, averaged over each edge's carriers at 300 K", "program": "The DFT code and BoltzTraP2 26.3.1"}, "notes": ["A carrier's mass is the harmonic mean over directions.", "The distance to the next band is the least at one k-point, among the states within 0.1 eV of the edge.", "A density-of-states mass is that of one band with both spins which would hold as many carriers.", "The moments are held in their order, which a real crystal may have lost at 300 K. Another order, even of nearly the same energy, can halve or double a heavy mass.", "Values are capped at 50 mₑ. A heavier mass is only rough, and the interpolation's noise can make it far too light.", "The calculated cell is nearly 6 copies of a smaller one. That folds the bands, so the next band can be the same one, brought from another wavevector.", "These masses can depend strongly on the U, and with the same U two codes differed by a quarter in one of our tests. Real carriers in such a crystal may hop as small polarons, which are left out.", "The remaining notes are on the crystal's structure and ground state.", "r²SCAN+U can choose the wrong magnetic order, or give one to a crystal that really has none.", "A U can give moments to a compound with one d electron that really has none, as it does the metal SrVO₃, and VO₂, whose ions really pair.", "With a U, an order of the d orbitals can distort a crystal far more than it really does."], "caution": "Some of these results are doubtful; see the notes after them.", "structure": {"cell": {"a": 10.448, "b": 20.053, "c": 10.575, "beta": 96.41}, "sites": [["Mg", "2a", 0, 0, 0], ["Mg", "2a", 0.1641, 0, 0.3317], ["Mg", "2a", 0.4993, 0, 0.0011], ["Mg", "2a", 0.6648, 0, 0.3319], ["Mg", "4b", 0.1564, 0.2499, 0.535], ["Mg", "4b", 0.3246, 0.2501, 0.8707], ["Mg", "4b", 0.4904, 0.2499, 0.2038], ["Ti", "2a", 0.3337, 0, 0.6664], ["Ti", "2a", 0.8334, 0, 0.667], ["Ti", "4b", 0.0482, 0.3419, 0.9787], ["Ti", "4b", 0.0491, 0.1587, 0.9808], ["Ti", "4b", 0.1067, 0.0936, 0.5546], ["Ti", "4b", 0.1068, 0.4064, 0.5544], ["Ti", "4b", 0.2162, 0.3415, 0.3111], ["Ti", "4b", 0.2168, 0.1581, 0.3132], ["Ti", "4b", 0.2722, 0.4068, 0.8923], ["Ti", "4b", 0.2729, 0.0933, 0.8927], ["Ti", "4b", 0.3807, 0.3398, 0.6474], ["Ti", "4b", 0.3834, 0.1586, 0.6464], ["Ti", "4b", 0.4381, 0.4089, 0.2232], ["Ti", "4b", 0.4389, 0.0913, 0.2246], ["O", "2a", 0.0093, 0, 0.1941], ["O", "2a", 0.1793, 0, 0.5301], ["O", "2a", 0.3442, 0, 0.8598], ["O", "2a", 0.5088, 0, 0.1953], ["O", "2a", 0.6826, 0, 0.529], ["O", "2a", 0.8438, 0, 0.8606], ["O", "4b", 0.0327, 0.1808, 0.5877], ["O", "4b", 0.0379, 0.3203, 0.584], ["O", "4b", 0.0643, 0.0917, 0.3731], ["O", "4b", 0.0671, 0.4076, 0.3717], ["O", "4b", 0.0871, 0.3444, 0.1637], ["O", "4b", 0.088, 0.1553, 0.1648], ["O", "4b", 0.1227, 0.4315, 0.9501], ["O", "4b", 0.1237, 0.0687, 0.9509], ["O", "4b", 0.1463, 0.2511, 0.3398], ["O", "4b", 0.1992, 0.1816, 0.9193], ["O", "4b", 0.1997, 0.3188, 0.9183], ["O", "4b", 0.2357, 0.0913, 0.7057], ["O", "4b", 0.2371, 0.4085, 0.7059], ["O", "4b", 0.2489, 0.1563, 0.4947], ["O", "4b", 0.2583, 0.346, 0.4952], ["O", "4b", 0.2881, 0.4317, 0.2806], ["O", "4b", 0.289, 0.0685, 0.2846], ["O", "4b", 0.3099, 0.2531, 0.6746], ["O", "4b", 0.3664, 0.3189, 0.2519], ["O", "4b", 0.3667, 0.1812, 0.2538], ["O", "4b", 0.3991, 0.0925, 0.0399], ["O", "4b", 0.4001, 0.4067, 0.0386], ["O", "4b", 0.421, 0.1573, 0.836], ["O", "4b", 0.4228, 0.3444, 0.8314], ["O", "4b", 0.4578, 0.4334, 0.618], ["O", "4b", 0.4588, 0.0652, 0.6161], ["O", "4b", 0.4803, 0.2511, 0.0092]], "relaxed_in": "r²SCAN+U (U = 1.4 eV on Ti)", "starting_structure": "a calculated one from the Materials Project"}, "values": {"electron_mass_mₑ": 9.1, "electron_masses_by_direction_mₑ": {"at 20° from [101]": 4.5, "along b": 11, "at 21° from a": "over 50"}, "electron_density_of_states_mass_mₑ": 4.8, "effective_density_of_conduction_states_at_300_K_per_cm3": 2.7e+20, "distance_to_the_next_conduction_band_of_its_spin_eV": 0.04, "distance_to_the_conduction_bottom_of_the_other_spin_eV": 0.04, "hole_mass_mₑ": 14, "hole_masses_by_direction_mₑ": {"at 20° from [101]": 6.1, "along b": 21, "at 21° from [10−1]": "over 50"}, "hole_density_of_states_mass_mₑ": 6.3, "effective_density_of_valence_states_at_300_K_per_cm3": 4e+20, "distance_to_the_next_valence_band_of_its_spin_eV": 0.0, "distance_to_the_valence_top_of_the_other_spin_eV": "over 3"}, "ground_state": {"method": "r²SCAN+U", "program": "dft", "energy_above_hull_meV_per_atom": 0, "magnetic_order": "ferromagnetic", "kind_of_order_is_decided_in_this_method": false}, "notes_on_the_results": {"notes": ["Electrons: 4.49 mₑ at 20° from [101], 10.8 along b and 74 at 21° from a, with a harmonic mean of 9.12. Their density-of-states mass, that of one band with both spins which would hold as many carriers as all their valleys do, is 4.82 mₑ. At the edge's own wavevector, the next band of its spin lies 0.28 eV higher. Among the states within 0.1 eV of the edge, that vertical distance falls to about 0.04 eV. The other spin's edge lies about 0.04 eV higher.", "Holes: 6.07 mₑ at 20° from [101], 20.9 along b and 1200 at 21° from [10−1], with a harmonic mean of 14.1. Their density-of-states mass, that of one band with both spins which would hold as many carriers as all their valleys do, is 6.29 mₑ. At the edge's own wavevector, the next band of its spin lies 0.09 eV lower. Among the states within 0.1 eV of the edge, that vertical distance falls to zero. The other spin's edge lies about 3.18 eV lower.", "The gap of these bands, 0.39 eV, is well under HSE06's, 0.91, but HSE06 can overstate the gaps of such compounds, so either may be the nearer.", "The real crystal may be a metal, without these band edges.", "The remaining notes are on the crystal's structure and ground state.", "The crystal's relaxation began in space group Pm with 48 atoms in the primitive cell, and didn't keep that symmetry.", "The magnetic order is undecided, since the lowest states are too close to rank with confidence."], "on_the_method": {"known_error": "We have no test on magnets or on bands as narrow as its electrons' and holes', whose masses depend strongly on the functional and the U, and whose real carriers often hop as small polarons."}}, "run_times": {"this_property": ["r²SCAN+U single point with band energies, 8 runs (96 atoms, 36 k-points, spin-polarised): from 3.1 min (bands at 1 k-point) to 21 min (bands at 160 k-points) on 16 vCPUs (AMD EPYC), summing to 1.9 h.", "BoltzTraP2, band interpolation and Boltzmann transport (96 atoms, 23 bands, 214 irreducible k-points): 5 s on 4 vCPUs (AMD EPYC).", "Together these used 30 vCPU-hours."]}}